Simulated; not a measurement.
{"property": "migration barrier of a dopant or an impurity", "host": "LaAlO3", "host_structure": "rhombohedral", "guest": "Zr", "defect": "interstitial Zr", "charge": 2, "unpaired_electrons": 2, "choice_of_charge": "A rough first look in r²SCAN tried the charges +4, +3 and +2. This one was taken as the lowest of those over part of the gap. It needn't be the stable one at a given Fermi level.", "definition": "The highest point of the lowest path that was found on which the guest can travel without end in at least one direction, counted from the defect's lowest form (a form is a relaxed local minimum), at a fixed charge and spin. As for diffusion in equilibrium, the path needn't pass through that form, though a guest that starts there has to get out of it first. The guest may take a host atom's site while that atom stays beside it (within 3.3 Å for the lowest form, unless the path has a lower one, and about 4.7 Å on the way, or 0.3 Å more in the larger cell). It leaves out the energy to form the defect, and any trapping at others.", "method": "Plane-wave PAW DFT in our DFT code, on the host's r²SCAN lattice, with the supercell fixed and all atoms free. Forms were relaxed from many starts and joined by climbing-image elastic bands, in r²SCAN at 420 eV, in 80 sites with one mean-value k-point. The search then went on from its low forms and hops in 270 sites with the Γ point. In all it took 566 relaxations and 478 bands in r²SCAN. r²SCAN's barrier is from single points on the deciding structures, at 520 eV with one mean-value k-point. HSE06's adds to each of those the change from r²SCAN to HSE06 in the 80-site cell, where both relaxed the forms and the bands. HSE06 had no search of its own. The number of unpaired electrons was held, and a path on which it changes could be lower. A charged cell has a uniform background, and no correction, which would nearly cancel in a barrier. There is no zero-point, thermal, spin–orbit or added dispersion term.", "known_errors": "Against measured barriers of interstitials, r²SCAN missed 13 in covalent semiconductors, mostly silicon, by 0.11 eV on average (at worst 0.75 too low); 5 of H, Li and He in TiO₂, SnO₂ and In₂O₃ by 0.42 eV on average (at worst 1.15 too low); and 10 loosely measured ones, most in nitrides, by 0.43 eV on average (at worst 1.15 too low). HSE06 did about as well. None was of a halogen or in HfO₂, ZrO₂ or Al₂O₃, and a measured barrier can include trapping or be along a harder direction. The search can miss a lower form or path. A second one, with other random starts and twice the effort, moved 3 of 97 barriers by over 0.1 eV. VASP, on the same structures, came within 0.02 eV of 18 r²SCAN barriers of closed-shell defects in hosts with a gap, on average, and 0.11 at worst.", "doubts": ["Some of these results are doubtful; see the notes after them."], "migration_barrier_eV": {"r2SCAN": 1.64, "HSE06": 1.67}, "r2SCAN_barrier_is_for_travel": "in all three dimensions, to within about 0.05 eV", "directions": {"about": "These are r²SCAN's as relaxed, and those by extent count from form A. Directions and planes are in the conventional cell, and stand for their equivalents, which together may span more dimensions than one path does. All but the lowest had a lighter search, and so are upper bounds.", "r2SCAN_barriers_by_extent_of_travel_eV": {"along [2 1 1]": 1.67, "in all three dimensions": 1.67}, "if_it_never_rests_on_a_host_site": {"r2SCAN_barrier_eV": 0.73, "from_a_form_whose_r2SCAN_energy_is_eV": 0.94, "which_is": "Zr between the sites. Nearest to the guest are 6 O at 2.00 to 2.48 Å and 1 La at 2.45 Å."}}, "path": {"about": "Structures and energies here are r²SCAN's as relaxed, before the final single points, and energies count from form A. A letter stands for all of a form's copies by symmetry, and a hop may be taken either way. Up to five of the lowest forms are listed, with those on the path. Other atoms than those named may lie well off their sites.", "forms": {"A": {"r2SCAN_energy_eV": 0.0, "is": "Zr on a site of Al, with a displaced Al atom 2.8 Å from it. Nearest to the guest are 6 O at 2.00 to 2.08 Å."}, "B": {"r2SCAN_energy_eV": 0.05, "is": "Zr on a site of Al, with a displaced Al atom 2.9 Å from it. Nearest to the guest are 6 O at 1.99 to 2.07 Å."}, "C": {"r2SCAN_energy_eV": 0.94, "is": "Zr between the sites. Nearest to the guest are 6 O at 2.00 to 2.48 Å and 1 La at 2.45 Å."}, "D": {"r2SCAN_energy_eV": 0.96, "is": "Zr between the sites. Nearest to the guest are 6 O at 2.01 to 2.50 Å and 1 La at 2.45 Å."}, "E": {"r2SCAN_energy_eV": 0.96, "is": "Zr between the sites. Nearest to the guest are 4 O at 2.01 to 2.16 Å, 2 O at 2.38 to 2.48 Å and 1 La at 2.45 Å."}}, "hops": [{"hop": 1, "between": ["C", "D"], "largest_moves": "Zr by 0.7 Å, O by 0.7 Å, O by 0.6 Å, O by 0.5 Å and O by 0.5 Å", "r2SCAN_energies_along_it_eV": [0.94, 1.09, 1.16, 1.01, 0.96]}, {"hop": 2, "between": ["D", "D"], "largest_moves": "Zr by 1.5 Å and La by 1.2 Å", "r2SCAN_energies_along_it_eV": [0.96, 1.12, 1.67, 1.27, 0.97, 0.96], "is_the_highest": true, "its_moments_or_occupations_change_on_the_way": true}, {"hop": 3, "between": ["D", "D"], "largest_moves": "Zr by 1.2 Å", "r2SCAN_energies_along_it_eV": [0.96, 0.96, 1.24, 1.0, 0.96]}], "a_sequence_of_hops_that_repeats": [1, 2, 3, 1], "at_the_highest_saddle": "Nearest to the guest are 5 O at 1.98 to 2.18 Å and 1 La at 2.35 Å.", "r2SCAN_top_of_the_lowest_path_found_that_passes_through_A_as_relaxed_eV": 4.02}, "other_spins_with_energies_over_this_lowest_form": [{"unpaired_electrons": 0, "is_a_closed_shell": true, "lowest_form_eV": {"r2SCAN": 0.01, "HSE06": -0.2}, "top_of_its_path_eV": {"r2SCAN": 2.02, "HSE06": 2.02}}], "r2SCAN_as_relaxed_by_sites_in_the_supercell_eV": {"80": 1.75, "270": 1.67, "80, for the larger cell's form and saddle": 1.75}, "structures": {"about": "The cells are the host's r²SCAN ones. The atoms are those within 4.5 Å of the guest, in Å from it, as r²SCAN relaxed them. The saddle needn't lie beside the lowest form.", "space_group": "R-3c (167)", "conventional_cell_ang": [[5.368, 0.0, 0.0], [-2.684, 4.649, 0.0], [0.0, 0.0, 13.11]], "supercell_ang": [[-8.052, -4.649, 13.11], [-8.052, 4.649, -13.11], [0.0, -9.297, -13.11]], "lowest_form": ["Zr 0.00 0.00 0.00", "O -1.29 -0.86 1.26", "O 0.17 -1.66 -1.11", "O 1.55 -0.62 1.17", "O -1.58 0.62 -1.17", "O -0.13 1.85 0.92", "O 1.21 1.09 -1.28", "Al 1.40 2.47 -0.02", "La -0.01 -3.19 1.12", "La -0.01 0.00 3.41", "La -0.03 0.02 -3.41", "La 2.78 -1.61 -1.14", "La -2.80 1.62 1.11", "La -2.79 -1.60 -1.14", "La 3.16 1.27 1.48", "La -0.49 3.40 -1.49", "Al -2.72 -1.56 2.21", "Al 0.00 -3.13 -2.23", "Al 2.71 -1.64 2.23", "Al 2.72 1.57 -2.27", "Al -0.04 3.17 2.23", "Al -2.82 1.51 -2.25", "O 2.56 -3.05 1.00", "O 3.92 0.61 -1.07", "O -3.92 -0.60 1.06", "O 1.26 2.14 3.28", "O 1.23 -2.26 3.22", "O -1.26 -2.14 -3.29", "O 2.54 0.05 -3.34", "O -1.44 -3.78 -1.16", "O -1.44 2.39 3.18", "O -1.33 2.21 -3.35", "O -2.77 3.05 -1.02", "O -2.61 -0.04 3.36", "O -2.80 -3.04 1.03", "O 1.48 3.84 1.17", "O 2.80 3.08 -1.00", "O 1.44 -2.42 -3.26", "O 1.25 -4.05 -1.12", "O -1.47 -2.49 3.31", "O -2.87 0.04 -3.39", "O -4.21 0.83 -1.22", "O 4.21 -0.89 1.19", "O 2.84 -0.09 3.44", "O -1.30 4.14 1.11", "O 1.45 2.55 -3.39"], "highest_saddle": ["Zr 0.00 0.00 0.00", "O -0.99 1.71 0.00", "O 1.79 1.21 0.10", "O -1.94 -0.95 -0.10", "O -0.61 -0.13 2.09", "O 0.42 0.46 -2.09", "La 1.17 -2.03 0.00", "Al -2.28 0.52 1.20", "Al 0.69 2.23 -1.21", "O -0.52 -2.13 -2.14", "O 2.11 -0.62 2.14", "La 0.68 2.12 2.31", "La -2.18 0.48 -2.31", "Al 0.68 -1.14 3.25", "Al 0.65 -1.16 -3.25", "Al 3.32 0.38 1.10", "Al -1.98 -2.68 -1.10", "O 0.55 -2.83 2.25", "O 2.17 -1.89 -2.25", "O 3.50 -1.19 -0.08", "O -0.72 -3.63 0.08", "O 0.84 3.68 -0.12", "O -3.60 1.11 0.12", "O -2.29 1.94 2.32", "O -0.54 2.95 -2.32", "O -3.29 -0.57 2.22", "O 2.14 2.56 -2.22", "La -2.02 -2.73 2.19", "La 3.37 0.38 -2.20", "La -2.13 3.69 0.00", "O 3.20 1.89 2.26", "O -3.24 -1.82 -2.26", "O 0.81 0.45 4.29", "O -0.80 -0.48 -4.29", "O 2.21 -3.83 0.00"]}, "notes_on_the_results": {"doubts": ["In HSE06 the form with 0 unpaired electrons is 0.20 eV lower, and its own barrier is 2.22 eV."]}, "warnings_in_any_run_including_those_set_aside": {"cutoff_below_recommended": "The cutoff of 420 eV is below the recommended 500 eV.", "changed_orbitals": "An atom's p, d or f electrons moved to other orbitals or atoms between two SCF runs.", "neb_electronic_states": "The barrier may be based on energies from two different electronic states.", "neb_end_point": "The last end point is at least 0.011 eV higher than another geometry on the same side of the energy maximum, so the barrier from this end point is underestimated.", "lost_moment": "An atom or the cell lost its initial magnetic moment.", "changed_spin": "The magnetic moment of an atom or the cell changed by 0.1 Bohr magnetons between two SCF runs.", "barrier_in_doubt": "The path is highest at an end point, so it has no barrier, to the accuracy of force_tolerance."}, "run_times": ["a first look at one charge, with several r²SCAN relaxations side by side, in our DFT code (81 atoms): 321 s on 16 vCPUs (AMD EPYC).", "a stretch of the search, which is many r²SCAN relaxations and elastic bands, in our DFT code, 24 runs (81 to 271 atoms): 1,725 to 9,922 s each on 16 vCPUs (AMD EPYC, Intel Xeon).", "r²SCAN single point, in our DFT code, 6 runs (81 atoms): 10 to 19 s each on 16 vCPUs (AMD EPYC, Intel Xeon).", "a stretch of the search, which is many r²SCAN relaxations and elastic bands, in our DFT code, 5 runs (81 to 271 atoms): 6,069 to 7,427 s each on 32 vCPUs (AMD EPYC, Intel Xeon).", "r²SCAN single point, at the higher cutoff and on the finer mesh, in our DFT code, 11 runs (271 atoms): 62 to 307 s each on 16 vCPUs (AMD EPYC, Intel Xeon).", "relaxations in r²SCAN and then in HSE06, in our DFT code, 5 runs (81 atoms): 62 to 232 s each on 16 vCPUs (AMD EPYC, Intel Xeon).", "elastic bands in r²SCAN and then in HSE06, with their ends' relaxations, in our DFT code, 6 runs (81 atoms): 787 to 2,343 s each on 16 vCPUs (AMD EPYC, Intel Xeon).", "HSE06 single point, in our DFT code, 2 runs (81 atoms): 80 to 97 s each on 16 vCPUs (AMD EPYC, Intel Xeon).", "r²SCAN single points that test a closed shell against spin-polarised states, in our DFT code (271 atoms): 563 s on 16 vCPUs (Intel Xeon).", "r²SCAN and HSE06 single points that test a closed shell against spin-polarised states, in our DFT code, 2 runs (81 atoms): 578 to 627 s each on 16 vCPUs (Intel Xeon)."]}